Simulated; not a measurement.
{"formula": "AuAl5Te8", "space_group": "P-42m", "property": "piezoelectric response", "method": {"name": "r²SCAN+rVV10, from the Berry phases and stresses of strained cells, the Born charges and the vibrations at Γ, at 0 K, with the response to a field in r²SCAN", "program": "dft", "known_error": "In our tests of r²SCAN on three crystals like wurtzite, d₃₃ was 2 to 20% from the measured one, and a soft crystal's coefficients, or those whose electrons' and atoms' parts largely cancel, can be much further off."}, "notes": ["The coefficients are the independent ones of one domain, in Voigt's notation, with x along a and y in the plane of a and b. e is for a held strain, and d for a free crystal. Both change sign in the inverted crystal.", "The values leave out spin–orbit coupling.", "The remaining notes are on the crystal's structure and ground state.", "Without spin–orbit coupling, a narrow gap in r²SCAN+rVV10 of a compound of Sb, Te, Hg or Tl can be too wide as well as too narrow."], "caution": "Some of these results are doubtful; see the notes after them.", "values": {"largest_longitudinal_e_C_per_m2": 0.11, "largest_longitudinal_d_pC_per_N": 2.1, "largest_shear_d_pC_per_N": 4.3, "size_of_hydrostatic_d_pC_per_N": 0.0, "largest_longitudinal_g_mV_m_per_N": 22.3, "largest_thickness_coupling_k2_percent": 0.2, "largest_shear_thickness_coupling_k2_percent": 0.4, "largest_clamped_film_e31f_C_per_m2": 0.14, "largest_harvesting_figure_GPa": 0.2, "e_C_per_m2": {"e14": -0.07, "e36": -0.14}, "d_pC_per_N": {"d14": -3.3, "d36": -4.3}, "elastic_constants_GPa": {"C11": 56.9, "C12": 34.9, "C13": 26.3, "C33": 51.1, "C44": 22.8, "C66": 32.2}}, "structure": {"cell": {"a": 5.936, "c": 12.207}, "sites": [["Au", "1a", 0, 0, 0], ["Al", "1b", 0.5, 0.5, 0.5], ["Al", "4m", 0, 0.5, 0.2493], ["Te", "4n", 0.2324, 0.2324, 0.3861], ["Te", "4n", 0.2703, 0.2703, 0.8759]], "relaxed_in": "r²SCAN+rVV10", "starting_structure": "a guess, made by putting other elements into a structure that a learned potential had relaxed, and scaling its cell"}, "ground_state": {"method": "r²SCAN+rVV10", "program": "dft", "energy_above_hull_meV_per_atom": 17, "magnetic_order": "none"}, "notes_on_the_results": {"notes": ["The longitudinal e is largest in size along (x, y, z) = (0.58, 0.58, 0.58), at −0.11 C/m². Of that, +0.55 comes from the electrons with the atoms held, and −0.66 from the atoms' shifts.", "A plate's most nearly longitudinal thickness vibration has a coupling k² of up to 0.2%, with the plate's normal along (x, y, z) = (0.55, 0.55, 0.63). Along it, the static permittivity with the cell held is 10.5, and the stiffness against stretching is 71 GPa. A shear thickness vibration's k² is up to 0.4%, with the normal along (x, y, z) = (0.68, 0.00, 0.73). Its motion is along (x, y, z) = (0.00, 1.00, 0.00), with an e of 0.11 C/m² in size and a stiffness at zero field of 27.1 GPa. The static permittivity along that normal is 10.6.", "In a film that its substrate holds in the plane, the transverse coefficient e₃₁,f, which is the charge on its faces for a stretch in the plane, is up to 0.14 C/m² in size, with the film's normal along c. With that normal, e₃₁,f is −0.14 C/m² for a stretch along (x, y, z) = (0.71, 0.71, 0.00), against +0.14 for one across that. Of the −0.14, +0.44 comes from the electrons with the atoms held, and −0.58 from the atoms' shifts. The harvesting figure e₃₁,f²/ε is up to 0.20 GPa, with the normal along c, where the film's relative permittivity is 10.8.", "In size, the largest longitudinal d is 2.1 pC/N, along (x, y, z) = (0.58, 0.58, 0.58). The largest voltage coefficient g of a plate with electrodes on its faces, which is d over the free crystal's permittivity, both along its normal, is 22.3 mV m/N, along (x, y, z) = (0.58, 0.58, 0.57). The largest shear coefficient of any cut is 4.3 pC/N in size, with the field along c, and the shear in the plane normal to the field. The crystal isn't polar, so an equal pressure on all sides gives no polarisation.", "The electrons' and the atoms' parts largely cancel, so e and the figures that follow from it are rough."]}, "run_times": {"this_property": ["r²SCAN+rVV10 finite-difference Γ-point phonons with their ground state (14 atoms, 64 k-points): 3.3 min on 16 vCPUs (Intel Xeon).", "r²SCAN DFPT permittivity and Born charges with their ground state (14 atoms, 64 k-points, further k-points of its own for the field's response): 43 s on 16 vCPUs (AMD EPYC).", "r²SCAN+rVV10 single point with Berry-phase polarisation (14 atoms, 108 k-points): 48 s on 4 vCPUs (Intel Xeon).", "r²SCAN+rVV10 single point with Berry-phase polarisation, 4 runs (14 atoms, 108 k-points): 25 to 39 s each on 16 vCPUs (Intel Xeon), summing to 2.0 min.", "Together these used 99 vCPU-minutes."]}}